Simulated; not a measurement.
{"formula": "Bi2NiRuO8", "space_group": "Cmmm", "property": "a calculation that gave no result", "of": {"calculation": "magnetocrystalline anisotropy", "settings": {"functional": "r2SCAN", "self-consistent": false}}, "method": {"name": "magnetocrystalline anisotropy, for the crystal as relaxed in r²SCAN+U (U = 2.4 eV on Ni)", "program": "dft"}, "notes": ["The remaining notes are on the crystal's structure and ground state.", "The magnetic orders were compared without spin–orbit coupling, which is strong on Ru, and can change which is lowest.", "r²SCAN+U can choose the wrong magnetic order, or give one to a crystal that really has none."], "caution": "The crystal's structure or ground state is in some doubt; see the notes after the results.", "structure": {"cell": {"a": 6.623, "b": 6.685, "c": 6.612}, "sites": [["Bi", "4k", 0, 0, 0.246], ["Ni", "2b", 0.5, 0, 0], ["Ru", "2c", 0.5, 0, 0.5], ["O", "4i", 0, 0.2033, 0], ["O", "4j", 0, 0.2071, 0.5], ["O", "8o", 0.3179, 0, 0.2627]], "relaxed_in": "r²SCAN+U (U = 2.4 eV on Ni)", "starting_structure": "a calculated one from the Alexandria database"}, "ground_state": {"method": "r²SCAN+U", "program": "dft", "energy_above_hull_meV_per_atom": 55, "magnetic_order": "antiferromagnetic"}, "notes_on_the_results": {"notes": ["The anisotropy is not settled, since the spins' response to spin–orbit coupling comes out unstable. An unstable response may be the method's fault, or the calculated collinear order may be no minimum.", "The remaining notes are on the crystal's structure and ground state.", "In its magnetic order, a distortion shifts atoms by up to 0.03 Å, which is averaged out in the structure that is given.", "The crystal has moments on Ru, which has no U, and in our tests on such compounds so narrow a gap in r²SCAN+U was typically a seventh of HSE06's."]}, "run_times": {"this_calculation": ["r²SCAN single point with force-theorem magnetic anisotropy, stopped by an error, 3 runs (24 atoms, 64 k-points, spin-polarised): 40 to 73 s each on 16 vCPUs (AMD EPYC), summing to 2.8 min."]}}